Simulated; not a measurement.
{"film": "Ir", "face": "Ir(111)", "precursor": "Ir(MeCp)(cod)", "co_reactants": ["O2", "CH3OH"], "abbreviations": {"MeCpH": "1-methylcyclopentadiene, C6H8", "MeCp": "methylcyclopentadienyl, C6H7", "cod": "1,5-cyclooctadiene, C8H12"}, "about": "A calculated cycle of thermal atomic layer deposition (ALD), in growth on one face of the film itself, so it says nothing of nucleation on another material. Its values are calculated, and use a measurement only where they say so. The precursor and the process may never have been tried, and volatility wasn't calculated. * marks an adsorbed species, (g) a gas and (s) a solid. Formulas show which atoms are joined, and no multiple bonds.", "caveat": "In rev-vdW-DF2's tests of this slab with Cl, CO and an adatom, a finer k-mesh than the energies' moved an energy of adsorption by up to 0.02 eV (1.0%), a wider cell (where the site was the same) by 0.05 eV (2.3%), and more held layers by 0.06 eV (2.9%), where the percentages are of those energies' mean size.", "series": ["Thermal ALD on Ir(111) with O2 and then CH3OH, in which the metal's precursor changes", "Thermal ALD on Ir(111) from Ir(MeCp)(cod), in which the co-reactant changes", "Thermal ALD from Ir(MeCp)(cod) and O2 and then CH3OH, in which the film or its face changes"], "conditions": "Ir(MeCp)(cod) at 10 Pa for 2 s, then O2 at 100 Pa for 10 s, then CH3OH at 100 Pa for 10 s, each followed by 5 s in vacuum.", "method": {"slab": "The slab was cut from the crystal at rev-vdW-DF2's lattice (a = 3.859 Å), and is 11.1 Å thick, with its lowest 67% of atoms held.", "dft": "Plane-wave PAW DFT in our DFT code. Each adsorbed fragment and each step was calculated alone on a slab about 11 to 14 Å wide. Learned potentials proposed poses and paths, and rev-vdW-DF2 gave the structures and the adsorbates' harmonic vibrations. r²SCAN+rVV10, optB88-vdW and RPBE are single points on those. optB88-vdW is close kin to rev-vdW-DF2, so their agreement shows little. RPBE has no dispersion, and can leave a molecule unbound on those structures, which acts as a false barrier to its landing, so its kinetics means little for bulky precursors.", "network": "The steps were listed by rule: the loss of each ligand, the scissions of small fragments, chosen transfers of H and of ligands, and the ways to volatile products. A step outside that list may be faster. A metal complex or silane that any of our cycles doses is taken only in the pose in which it lands, even where a step makes it on the face. Some have a form that is lower by 0.2 to about 2 eV, so such a step can be far too slow. A larger ligand breaks down only by the one or two routes that a rough search with the learned potential PET-MAD found easiest, and takes H in one order. That choice matters: for one Ru precursor, adding other cycles' carbon fragments cut the growth 7 to 600 times, and the precursor's own deposition thousands of times.", "rates": "Harmonic transition-state theory, on the adsorbates' own modes less a saddle's lowest, with those under 50 cm⁻¹ raised to that, and ideal gases with their full entropy. There's no tunnelling, and equivalent paths count once. Diffusion and a molecule's landing in its adsorbed state are assumed to have no barrier. An atom joins or leaves a solid, with no barrier, as a bare adatom. On a flat face a lone one usually lies well above the solid, so the last ligand may leave more easily at a real step or island. A metal atom can also do so with one of the face's O, as at a kink, and in a further run with one halogen. Either can give etching, which may or may not be real. Where DFT's layers of a compound film's own elements, or of Al or Zn, gather into islands, atoms also pass straight between those and the solids, which can speed etching as well as growth, though a step's values are a lone adatom's. Other atoms first have to leave theirs.", "simulation": "Our own mean-field rate equations, with 15 sites a nm² and nothing fitted to measurements, ran from the clean face for up to 100 cycles. Residues can go on building up for thousands, so even a growth that isn't marked as still changing may later fall, or stop. By-products never return, one with a metal, Si or B but no C or H leaves no faster than its vapour pressure in that functional allows (where it isn't also a reactant, and the calculated solids and 100 Pa of O2 can make it up; RPBE's is often many powers of ten above the others', and can give false etching), and the face keeps its structure. In a cycle, residues stay on top and block the face, and a solid that their chemical potentials favour is only noted. The precursor was also run by itself, on the steps that all its cycles on this face share, and once more with its metal's carbides, nitrides, oxides and phosphides free to grow and one atomic layer of the film within reach. Any carbon of its own can also become graphite, with no barrier, in a third such run, and in no other. In those three its own O, and its N except on a nitride, are crowded as its other fragments are. No other solid has a surface of its own, so the model can miss the growth of an oxide that ends a real window. The cycles ended sooner only where they repeated exactly, or were very slow to integrate. Any others are marked as still changing if their deposit varied by over 5% plus 0.005 atoms a nm² in the last 30, unless they swing. A swing's mean can depend on the time steps. Bare foreign adatoms that are under 1e-20 a site name no solid, unless the face also holds islands of them, or bare carbon chains.", "crowding": "A fragment's binding weakens as in DFT's layers of it, or of one with the same two or more atoms other than H, and steeply beyond the densest, which a small cell can make too sharp for a large ligand. Any other, and NH3, is raised by the layer's spreading pressure times its van der Waals footprint, and if it's volatile by at most its binding. Any attraction in DFT's layers is left out, unless single atoms gather into islands. A gas with a calculated vapour pressure counts as volatile above 1e-4 Pa, a sharp switch that can itself start or stop the growth. Only this cycle's own layers lend their curves, so another cycle on this face may crowd the same fragment differently. A molecule that may lie on top of the layer takes almost no room, so one that evaporates slowly can pile up past a layer. A metal complex's saddle is raised as its reactants are, and any other by the mean of its two sides. There are no hydrogen bonds between unlike species, so NH3 and H2O are hindered too much. In 5678 of our rev-vdW-DF2 calculations of a fragment or a saddle in a layer of another, made after this rule was chosen, the mean rise was 0.52 eV, and 0.80 eV by this rule, whose mean error was 0.50 eV (77% of the rises' mean size). 40% of those layers were of O, CO, Cl or F, and 75% on pure metals. A full layer can jam, since a step's products need their whole size in it, which can give a false lack of growth. Growth can be very sensitive to those sizes: making one residue 7% smaller cut one cycle's a hundredfold, and giving fragments that differ only in H their own sizes, in place of one, moved some onsets by over 200 K, in several functionals alike. The model also assumes that H crowds only H, that bare metal atoms crowd only each other, that a co-reactant's own O, N, halogen, Si, B, Al or Zn species crowd only each other (but for O beside a halide or oxide precursor), and that all the rest crowd each other. In DFT's layers those groups do crowd each other. The assumption stands in for a real layer's defects and for reactions on top of it, so the groups' amounts can add up to more than a real face holds. One further run has a single group. Where a layer was calculated in two cells, and its lone fragment binds more strongly in the wider one than in the narrower, that gain counts as part of the crowding here, also for the fragments that take its curve, and so isn't in the printed steps."}, "checks_against_measurements": ["This model missed our pass mark against published processes (70% of each outcome right, and temperatures within 50 K, better than guessing their median and 75% in order). So did an earlier version, whose cases guided its changes. It ran at its own doses, on flat faces, and is fitted to no case, but wasn't built blind to any. Growth counted, self-limited or not, at any temperature that the paper tried, unless one foreign solid stayed favoured. The figures are rev-vdW-DF2's. Its new cases are too few for a pass. Of 6 processes that grew the metal, it grew it in 3, but all of those are just old cases with one more dose. In 6 that grew an oxide or a nitride, it grew no metal, but nothing else either. For 7 precursors, its temperatures of decomposition were a mean 219 K from the published ones (42% of the absolute temperature; +162 K with its sign), or 120 K (23%; +40 K) if their carbon can become graphite, against 85 K for guessing their median. Many of the published ones are only upper bounds, and one is disputed. On the old cases, which are no test of the changes, it grew the metal in 19 of the 24 that did (RPBE in 4, and rev-vdW-DF2 in 2 if every adsorbate crowds every other), and wrongly in 3 of the 11 that didn't. It was off by 78 K (16%; +58 K) in 18 lowest reported temperatures of growth, against 47 K for guessing, and by 267 K (50%; +255 K) in 8 of decomposition, or 126 K (24%; +37 K) with graphite, against 86 K. Temperatures outside 50 to 650 °C count as those ends, and without graphite 9 of the 15 precursors didn't decompose below 650 °C. Most of the processes that grew the metal burn the ligands of Ru, Rh or Ir, and none confirms the model's growth from a chloride, or of a silicide or an aluminide.", "Against the tabulated enthalpies of 26 whole reactions of 12 precursors (halides, carbonyls and RuO₄), for each molecule of precursor, the mean absolute error was 1.57 eV (47% of the mean size) in rev-vdW-DF2, 1.59 (47%) in r²SCAN+rVV10, 1.94 (57%) in optB88-vdW and 1.76 (52%) in RPBE. Every one was too far uphill in every method, so the methods' spread doesn't show this error. VASP repeated three of them in all but RPBE, and was a further 0.05 to 0.36 eV uphill (2% to 13% of the error). In rev-vdW-DF2, 93 differences between them of over 0.3 eV (5.1 on average) were 15% off, and 95% had the right sign. So rev-vdW-DF2 missed our pass mark (0.5 eV and 15%). For 3 that burn two precursors' ligands, the mean absolute error was 5.53 eV (8.9% of the mean size) in rev-vdW-DF2, 4.46 (7.1%) in r²SCAN+rVV10, 5.67 (9.1%) in optB88-vdW and 4.88 (7.8%) in RPBE. So rev-vdW-DF2 missed our pass mark (the same).", "Against 15 barriers of small molecules on Ru, Rh, Ir and NiAl, derived from measurements (three are those of functionals that match molecular beams, one of them RPBE), the mean absolute error was 0.41 eV (46% of the mean size) in rev-vdW-DF2, 0.50 (55%) in r²SCAN+rVV10, 0.35 (39%) in optB88-vdW and 0.16 (18%) in RPBE. On average rev-vdW-DF2 put the 7 from the gas 0.56 eV (77%) too low, the 5 splittings on the surface 0.29 eV (31%) too low and the 3 recombinations 0.28 eV (22%) too high. In rev-vdW-DF2, 29 differences between them of over 0.2 eV (0.87 on average) were 58% off, and 86% had the right sign. So rev-vdW-DF2 missed our pass mark (0.2 eV and 25%, with differences under 50% off and 85% right in sign). RPBE met it. Trends between faces are barely tested. No measured case had a halogen, a precursor or a large ligand, or was on Mo or a silicide.", "Against 9 binding energies of H, O and small molecules on Ru, Rh and Ir, derived from measurements, the mean absolute error was 0.33 eV (29% of the mean size) in rev-vdW-DF2, 0.49 (43%) in r²SCAN+rVV10, 0.33 (29%) in optB88-vdW and 0.29 (25%) in RPBE. In rev-vdW-DF2, all of them were too strong. RPBE's error is mostly that of NH₃ and two alkanes, which it binds too weakly or not at all. In rev-vdW-DF2, 7 differences between them of over 0.2 eV (0.61 on average) were 25% off, and 100% had the right sign. So rev-vdW-DF2 missed our pass mark (0.2 eV and 25%, with differences under 50% off and 85% right in sign). Trends between faces are barely tested. No measured case had a halogen, a precursor or a large ligand, or was on Mo or a compound."], "this_network": {"fragments": 122, "steps": {"with a saddle": 206, "with no saddle on their lowest proposed path": 1, "with an estimated top": 7, "left out for want of a value": 1}, "layers": 12, "left_out": ["CH3CH* + O* → CH3C* + OH*"]}, "how_steps_are_given": "Each functional's list is the reaction energy and the barrier (electronic, in eV), and log10 of the rate constant per second at 200, 300 and 400 °C. All are for the bare face, and count from reactants that lie apart, so crowding changes them. A rate is the constant times each reactant's coverage, and a landing's is for one site at its dose's pressure. The bonds and the prefactor are rev-vdW-DF2's, and the prefactor goes with the electronic barrier at 300 °C. The lists of fastest steps rank only scissions, chosen transfers and desorption, and not additions or most other reverse steps, which may be faster.", "cycle": {"simulation": "rev-vdW-DF2's at 325 °C", "outcome": "self-limited growth", "its last cycle's balance for each Ir atom, to two figures, without traces but with side reactions, which an endless supply of gas can make huge": "1.8 Ir(MeCp)(cod)(g) + 2800 CH3OH(g) + 160 O2(g) → Ir(s) + 0.8 IrO3(g) + 200 CO2(g) + 230 HCHO(g) + 2400 CO(g) + 5400 H2(g) + 83 H2O(g)", "route": "One closed route along that cycle's net flows, for one unit of Ir. Others run beside it, so its net reaction needn't be the balance. On balance this route takes up no CH3OH.", "net": {"reaction": "Ir(MeCp)(cod)(g) + 127/8 O2(g) → Ir(s) + 14 CO2(g) + 23/4 H2(g) + 15/4 H2O(g)", "electronic energy, and free energy at 200, 300 and 400 °C with each gas at 1 bar, in eV": {"rev-vdW-DF2": [-64.03, -68.53, -69.34, -70.17], "r²SCAN+rVV10": [-62.91, -67.42, -68.22, -69.05], "optB88-vdW": [-64.3, -68.8, -69.61, -70.43], "RPBE": [-63.54, -68.05, -68.85, -69.68]}, "agreement": "The functionals agree on the sign at 300 °C, where they differ by up to 1.39 eV, or 2% of its mean size.", "by_other_methods": {"about": "Enthalpy at 298 K, partly from measurement. The gases and the solid's free atoms are in each method, in Gaussians, with rev-vdW-DF2's vibrations. The atoms condense by their elements' measured enthalpies of sublimation (CRC Handbook, 2000), and a compound forms from its elements in rev-vdW-DF2. It has no spin–orbit coupling, whose lowering of a heavy atom would put deposition further downhill. No rate or simulation uses it. Against the tabulated enthalpies of 12 reductions of gaseous halides and oxides by H₂, the mean absolute error was 0.46 eV (20% of the mean size) in ωB97M-V, 0.55 (23%) in ωB97M(2) and 0.35 (15%) in CCSD(T). So ωB97M-V missed our pass mark (0.5 eV and 15%). On the 26 reactions by which the slabs' methods were checked, the mean absolute error was 0.72 eV (21% of the mean size) in ωB97M-V, 0.85 (25%) in ωB97M(2) and 0.32 (9.4%) in CCSD(T). On the 3 that burn ligands, the mean absolute error was 1.68 eV (2.7% of the mean size) in ωB97M-V, 1.68 (2.7%) in ωB97M(2) and 0.32 (2.1%) in CCSD(T) (on the 1 that gave a value). No scored case had Rh or Ir.", "enthalpy_at_25_°C_eV": {"CCSD(T)": -67.68, "ωB97M-V": -66.6, "ωB97M(2)": -66.29}}}, "doses": [{"dose": "Ir(MeCp)(cod)", "sum": "Ir(MeCp)(cod)(g) → Ir(s) + CCHCHCHC* + 2 CCHCHC* + 1/4 CHCCHC* + 23/4 H2(g)", "steps": [{"step": "Ir(MeCp)(cod)(g) → Ir(MeCp)(cod)*", "rev-vdW-DF2": [-1.29, 0.0, 3.6, 3.6, 3.5], "r²SCAN+rVV10": [-1.65, 0.0, 3.6, 3.6, 3.5], "optB88-vdW": [-1.37, 0.0, 3.6, 3.6, 3.5], "RPBE": [0.44, 0.44, -6.0, -5.1, -4.5]}, {"step": "Ir(MeCp)(cod)* → Ir(cyclo[CCH2CH2CHCHCH2CH2CH])(MeCp)* + H*", "note": "Its lowest proposed path had no saddle. Any further barrier is the height of a pose on that path over the lowest one.", "rev-vdW-DF2": [-2.64, 10.0, 10.4, 10.7], "r²SCAN+rVV10": [-3.0, 0.13, 12.0, 12.0, 12.1], "optB88-vdW": [-2.48, 0.55, 7.5, 8.3, 8.9], "RPBE": [-1.18, 1.57, -3.4, -0.6, 1.3], "log10_prefactor": 13.1}, {"step": "Ir(cyclo[CCH2CH2CHCHCH2CH2CH])(MeCp)* → Ir(MeCp)* + cyclo[CCH2CH2CHCHCH2CH2CH]*", "note": "Its top isn't a converged saddle, but is held where a learned potential's was.", "rev-vdW-DF2": [0.08, 1.78, -4.5, -1.2, 1.1], "r²SCAN+rVV10": [0.06, 1.84, -5.1, -1.7, 0.7], "optB88-vdW": [0.09, 1.72, -3.8, -0.7, 1.6], "RPBE": [-0.41, 1.53, -1.9, 0.9, 2.9], "log10_prefactor": 14.4}, {"step": "cyclo[CCH2CH2CHCHCH2CH2CH]* → cyclo[CCH2CH2CHCCH2CH2CH]* + H*", "rev-vdW-DF2": [-0.47, 0.14, 12.6, 12.7, 12.7], "r²SCAN+rVV10": [-0.57, 0.07, 13.0, 13.1, 13.1], "optB88-vdW": [-0.37, 0.25, 11.4, 11.7, 11.8], "RPBE": [-0.28, 0.3, 10.9, 11.2, 11.5], "bonds_at_the_saddle": "C–H 1.40 Å", "log10_prefactor": 13.9}, {"step": "cyclo[CCH2CH2CHCCH2CH2CH]* → cyclo[CCH2CH2CHCCHCH2CH]* + H*", "rev-vdW-DF2": [-0.38, 0.32, 10.5, 11.0, 11.3], "r²SCAN+rVV10": [-0.43, 0.3, 10.7, 11.1, 11.4], "optB88-vdW": [-0.33, 0.41, 9.6, 10.2, 10.7], "RPBE": [-0.3, 0.4, 9.7, 10.3, 10.7], "bonds_at_the_saddle": "C–H 1.51 Å", "log10_prefactor": 13.8}, {"step": "cyclo[CCH2CH2CHCCHCH2CH]* → cyclo[CCCH2CH2CCHCH2CH]* + H*", "rev-vdW-DF2": [-0.29, 0.32, 10.6, 11.1, 11.4], "r²SCAN+rVV10": [-0.42, 0.21, 11.7, 12.0, 12.2], "optB88-vdW": [-0.24, 0.41, 9.7, 10.3, 10.8], "RPBE": [-0.27, 0.36, 10.2, 10.8, 11.2], "bonds_at_the_saddle": "C–H 1.46 Å", "log10_prefactor": 13.9}, {"step": "cyclo[CCCH2CH2CCHCH2CH]* → cyclo[CCCH2CH2CCCH2CH]* + H*", "rev-vdW-DF2": [-0.07, 0.69, 6.9, 8.0, 8.8], "r²SCAN+rVV10": [-0.18, 0.62, 7.6, 8.6, 9.3], "optB88-vdW": [-0.02, 0.77, 6.0, 7.3, 8.2], "RPBE": [-0.04, 0.74, 6.3, 7.5, 8.4], "bonds_at_the_saddle": "C–H 1.39 Å", "log10_prefactor": 14.0}, {"step": "cyclo[CCCH2CH2CCCH2CH]* → CCH2CH2CCCH2CHC*", "rev-vdW-DF2": [-0.8, 1.03, 2.8, 4.6, 5.9], "r²SCAN+rVV10": [-0.93, 1.01, 2.9, 4.7, 6.0], "optB88-vdW": [-0.78, 1.07, 2.3, 4.3, 5.6], "RPBE": [-0.93, 1.03, 2.8, 4.6, 5.9], "bonds_at_the_saddle": "C–C 1.93 Å", "log10_prefactor": 13.6}, {"step": "CCH2CH2CCCH2CHC* → CCH2CH2CCCHCHC* + H*", "rev-vdW-DF2": [0.07, 1.09, 3.6, 5.4, 6.6], "r²SCAN+rVV10": [0.11, 1.2, 2.4, 4.3, 5.7], "optB88-vdW": [0.02, 1.11, 3.4, 5.1, 6.4], "RPBE": [0.02, 1.12, 3.2, 5.0, 6.3], "bonds_at_the_saddle": "C–H 1.46 Å", "log10_prefactor": 14.9}, {"step": "CCH2CH2CCCHCHC* → CCH2CH2C* + CCHCHC*", "rev-vdW-DF2": [-0.35, 1.54, -2.4, 0.3, 2.3], "r²SCAN+rVV10": [-0.51, 1.61, -3.2, -0.3, 1.7], "optB88-vdW": [-0.17, 1.6, -3.1, -0.3, 1.8], "RPBE": [-0.23, 1.59, -3.0, -0.1, 1.9], "bonds_at_the_saddle": "C–C 1.94 Å", "log10_prefactor": 13.9}, {"step": "Ir(MeCp)* → Ir(cyclo[C(CH2)CHCHCHCH])* + H*", "rev-vdW-DF2": [0.12, 0.96, 3.4, 4.9, 6.0], "r²SCAN+rVV10": [0.01, 1.03, 2.7, 4.4, 5.5], "optB88-vdW": [0.18, 0.98, 3.2, 4.8, 5.9], "RPBE": [0.49, 1.1, 1.9, 3.7, 5.0], "bonds_at_the_saddle": "C–H 1.94 Å", "log10_prefactor": 13.4}, {"step": "Ir(cyclo[C(CH2)CHCHCHCH])* → Ir* + cyclo[C(CH2)CHCHCHCH]*", "rev-vdW-DF2": [0.07, 1.01, 1.9, 3.5, 4.7], "r²SCAN+rVV10": [0.05, 1.06, 1.4, 3.1, 4.4], "optB88-vdW": [0.14, 1.14, 0.5, 2.4, 3.8], "RPBE": [0.63, 1.66, -5.0, -2.1, -0.1], "bonds_at_the_saddle": "Ir–C 2.20 Å", "log10_prefactor": 12.5}, {"step": "cyclo[C(CH2)CHCHCHCH]* → cyclo[C(CH)CHCHCHCH]* + H*", "rev-vdW-DF2": [0.59, 1.1, 2.6, 4.4, 5.7], "r²SCAN+rVV10": [0.54, 1.11, 2.6, 4.4, 5.7], "optB88-vdW": [0.68, 1.21, 1.4, 3.4, 4.9], "RPBE": [0.67, 1.19, 1.7, 3.7, 5.1], "bonds_at_the_saddle": "C–H 1.51 Å", "log10_prefactor": 14.1}, {"step": "cyclo[C(CH)CHCHCHCH]* → cyclo[C(C)CHCHCHCH]* + H*", "rev-vdW-DF2": [0.02, 0.63, 7.7, 8.7, 9.4], "r²SCAN+rVV10": [-0.04, 0.61, 8.0, 8.9, 9.6], "optB88-vdW": [0.08, 0.71, 6.9, 8.0, 8.8], "RPBE": [0.07, 0.69, 7.1, 8.2, 9.0], "bonds_at_the_saddle": "C–H 1.49 Å", "log10_prefactor": 14.3}, {"step": "cyclo[C(C)CHCHCHCH]* → cyclo[C(C)CCHCHCH]* + H*", "rev-vdW-DF2": [0.34, 0.98, 4.6, 6.3, 7.4], "r²SCAN+rVV10": [0.34, 1.02, 4.2, 5.9, 7.1], "optB88-vdW": [0.28, 0.96, 4.9, 6.5, 7.6], "RPBE": [0.17, 0.84, 6.1, 7.5, 8.5], "bonds_at_the_saddle": "C–H 1.47 Å", "log10_prefactor": 14.9}, {"step": "cyclo[C(C)CCHCHCH]* → CCHCHCHCC*", "rev-vdW-DF2": [-0.29, 0.95, 4.1, 5.8, 7.0], "r²SCAN+rVV10": [-0.3, 1.03, 3.2, 5.1, 6.4], "optB88-vdW": [-0.37, 0.93, 4.3, 6.0, 7.2], "RPBE": [-0.51, 0.8, 5.7, 7.1, 8.2], "bonds_at_the_saddle": "C–C 1.96 Å", "log10_prefactor": 14.2}, {"step": "CCHCHCHCC* → CCHCHCHC* + C*", "rev-vdW-DF2": [-0.56, 0.9, 4.0, 5.6, 6.7], "r²SCAN+rVV10": [-0.75, 0.92, 3.8, 5.4, 6.6], "optB88-vdW": [-0.4, 1.0, 3.0, 4.8, 6.0], "RPBE": [-0.23, 1.04, 2.5, 4.4, 5.7], "bonds_at_the_saddle": "C–C 1.92 Å", "log10_prefactor": 13.5}, {"step": "CCH2CH2C* → CCH2CHC* + H*", "rev-vdW-DF2": [0.28, 0.99, 3.7, 5.4, 6.5], "r²SCAN+rVV10": [0.16, 0.93, 4.4, 5.9, 6.9], "optB88-vdW": [0.35, 1.08, 2.8, 4.6, 5.9], "RPBE": [0.43, 1.15, 2.1, 4.0, 5.3], "bonds_at_the_saddle": "C–H 1.63 Å", "log10_prefactor": 14.1}, {"step": "CCH2CHC* → CCHCHC* + H*", "rev-vdW-DF2": [-0.14, 0.8, 5.8, 7.1, 8.0], "r²SCAN+rVV10": [-0.23, 0.75, 6.4, 7.6, 8.4], "optB88-vdW": [-0.08, 0.9, 4.8, 6.2, 7.3], "RPBE": [-0.02, 0.93, 4.5, 6.0, 7.0], "bonds_at_the_saddle": "C–H 1.47 Å", "log10_prefactor": 14.1}, {"step": "C* + H* → CH*", "times": "1/2", "rev-vdW-DF2": [-0.47, 0.63, 6.5, 7.6, 8.4], "r²SCAN+rVV10": [-0.37, 0.68, 6.0, 7.2, 8.1], "optB88-vdW": [-0.5, 0.66, 6.2, 7.3, 8.2], "RPBE": [-0.54, 0.62, 6.6, 7.7, 8.5], "bonds_at_the_saddle": "C–H 1.53 Å", "log10_prefactor": 13.2}, {"step": "CH* + C* → CHC*", "times": "1/4", "rev-vdW-DF2": [0.72, 1.44, -2.3, 0.4, 2.3], "r²SCAN+rVV10": [0.79, 1.53, -3.2, -0.4, 1.6], "optB88-vdW": [0.68, 1.41, -2.0, 0.6, 2.5], "RPBE": [0.65, 1.41, -2.0, 0.7, 2.5], "bonds_at_the_saddle": "C–C 2.29 Å", "log10_prefactor": 13.0}, {"step": "CHC* + C* → CCHC*", "times": "1/4", "rev-vdW-DF2": [-0.1, 1.11, 1.5, 3.5, 5.0], "r²SCAN+rVV10": [0.05, 1.27, -0.2, 2.1, 3.7], "optB88-vdW": [-0.11, 1.09, 1.7, 3.7, 5.1], "RPBE": [-0.14, 1.11, 1.4, 3.4, 4.9], "bonds_at_the_saddle": "C–C 2.21 Å", "log10_prefactor": 13.2}, {"step": "CCHC* + CH* → CHCCHC*", "times": "1/4", "rev-vdW-DF2": [0.05, 1.35, -1.6, 1.0, 2.7], "r²SCAN+rVV10": [0.08, 1.42, -2.3, 0.4, 2.2], "optB88-vdW": [0.01, 1.31, -1.1, 1.4, 3.1], "RPBE": [0.05, 1.32, -1.2, 1.3, 3.0], "bonds_at_the_saddle": "C–C 2.36 Å", "log10_prefactor": 12.9}, {"step": "2 H* → H2*", "times": "23/4", "rev-vdW-DF2": [0.96, 1.01, 4.0, 6.0, 7.3], "r²SCAN+rVV10": [1.18, 1.19, 2.2, 4.4, 6.0], "optB88-vdW": [0.88, 0.95, 4.7, 6.5, 7.8], "RPBE": [0.77, 0.93, 4.9, 6.7, 7.9], "bonds_at_the_saddle": "H–H 0.76 Å", "log10_prefactor": 14.9}, {"step": "H2* → H2(g)", "times": "23/4", "rev-vdW-DF2": [0.05, 0.05, 11.1, 11.0, 11.0], "r²SCAN+rVV10": [0.06, 0.06, 11.0, 10.9, 10.9], "optB88-vdW": [0.06, 0.06, 11.0, 10.9, 10.9], "RPBE": [-0.02, 0.0, 11.8, 11.6, 11.5], "log10_prefactor": 11.4}, {"step": "Ir* → Ir(s)", "reaction_energy_eV": {"rev-vdW-DF2": -1.83, "r²SCAN+rVV10": -1.93, "optB88-vdW": -1.73, "RPBE": -1.72}}]}, {"dose": "O2", "sum": "CCHCHCHC* + 2 CCHCHC* + 1/4 CHCCHC* + 127/8 O2(g) → 14 CO2(g) + 15/4 H2O(g)", "steps": [{"step": "CCHCHC* → CHCHC* + C*", "times": "2", "rev-vdW-DF2": [0.53, 1.65, -3.9, -0.9, 1.2], "r²SCAN+rVV10": [0.42, 1.69, -4.3, -1.3, 0.9], "optB88-vdW": [0.54, 1.65, -4.0, -0.9, 1.2], "RPBE": [0.57, 1.69, -4.3, -1.2, 0.9], "bonds_at_the_saddle": "C–C 2.13 Å", "log10_prefactor": 13.6}, {"step": "CHCCHC* → CCHC* + CH*", "times": "1/4", "rev-vdW-DF2": [-0.05, 1.3, -0.5, 1.8, 3.4], "r²SCAN+rVV10": [-0.08, 1.34, -0.9, 1.5, 3.2], "optB88-vdW": [-0.01, 1.29, -0.5, 1.9, 3.5], "RPBE": [-0.05, 1.27, -0.2, 2.1, 3.7], "bonds_at_the_saddle": "C–C 2.36 Å", "log10_prefactor": 13.2}, {"step": "CCHC* → CHC* + C*", "times": "1/4", "rev-vdW-DF2": [0.1, 1.2, 1.4, 3.6, 5.1], "r²SCAN+rVV10": [-0.05, 1.22, 1.3, 3.5, 5.0], "optB88-vdW": [0.11, 1.19, 1.5, 3.7, 5.2], "RPBE": [0.14, 1.25, 0.9, 3.2, 4.8], "bonds_at_the_saddle": "C–C 2.21 Å", "log10_prefactor": 14.2}, {"step": "O2(g) → O2*", "times": "127/8", "rev-vdW-DF2": [-1.59, 0.0, 5.2, 5.1, 5.1], "r²SCAN+rVV10": [-1.55, 0.0, 5.2, 5.1, 5.1], "optB88-vdW": [-1.61, 0.0, 5.2, 5.1, 5.1], "RPBE": [-0.87, 0.0, 5.2, 5.1, 5.1]}, {"step": "O2* → 2 O*", "times": "127/8", "rev-vdW-DF2": [-2.37, 0.13, 11.9, 12.1, 12.3], "r²SCAN+rVV10": [-2.57, 0.22, 10.9, 11.3, 11.6], "optB88-vdW": [-2.37, 0.1, 12.2, 12.4, 12.5], "RPBE": [-2.16, 0.13, 11.8, 12.1, 12.2], "bonds_at_the_saddle": "O–O 1.68 Å", "log10_prefactor": 13.2}, {"step": "CCHCHCHC* + O* → CCHCH(O)CHC*", "rev-vdW-DF2": [0.71, 1.25, -1.2, 1.1, 2.8], "r²SCAN+rVV10": [0.72, 1.4, -2.8, -0.2, 1.6], "optB88-vdW": [0.77, 1.26, -1.2, 1.1, 2.7], "RPBE": [0.76, 1.26, -1.3, 1.0, 2.7], "bonds_at_the_saddle": "C–O 2.01 Å", "log10_prefactor": 12.1}, {"step": "CCHCH(O)CHC* → CCHCHO* + CHC*", "rev-vdW-DF2": [0.11, 0.87, 5.2, 6.7, 7.8], "r²SCAN+rVV10": [0.01, 0.9, 4.9, 6.5, 7.6], "optB88-vdW": [0.09, 0.84, 5.5, 7.0, 8.0], "RPBE": [-0.01, 0.87, 5.2, 6.8, 7.9], "bonds_at_the_saddle": "C–C 2.26 Å", "log10_prefactor": 14.4}, {"step": "CCHCHO* → CCHCO* + H*", "times": "3", "rev-vdW-DF2": [-0.08, 0.65, 7.9, 8.9, 9.6], "r²SCAN+rVV10": [-0.07, 0.68, 7.5, 8.5, 9.3], "optB88-vdW": [-0.04, 0.71, 7.1, 8.3, 9.1], "RPBE": [-0.16, 0.56, 8.8, 9.6, 10.2], "bonds_at_the_saddle": "C–H 1.46 Å", "log10_prefactor": 14.5}, {"step": "CCHCO* → CHC* + CO*", "times": "3", "rev-vdW-DF2": [-0.43, 0.69, 6.9, 8.1, 8.9], "r²SCAN+rVV10": [-0.61, 0.68, 7.0, 8.2, 9.0], "optB88-vdW": [-0.43, 0.67, 7.1, 8.3, 9.1], "RPBE": [-0.52, 0.69, 6.9, 8.2, 9.0], "bonds_at_the_saddle": "C–C 2.06 Å", "log10_prefactor": 14.2}, {"step": "CHCHC* + O* → CCHCHO*", "times": "2", "rev-vdW-DF2": [-0.27, 1.24, 0.0, 2.3, 3.9], "r²SCAN+rVV10": [-0.21, 1.4, -1.7, 0.9, 2.7], "optB88-vdW": [-0.34, 1.2, 0.5, 2.7, 4.2], "RPBE": [-0.44, 1.25, 0.0, 2.3, 3.9], "bonds_at_the_saddle": "C–O 2.19 Å", "log10_prefactor": 13.2}, {"step": "CHC* + O* → CHCO*", "times": "17/4", "rev-vdW-DF2": [-0.66, 1.32, -1.1, 1.3, 3.0], "r²SCAN+rVV10": [-0.48, 1.48, -2.9, -0.1, 1.8], "optB88-vdW": [-0.74, 1.29, -0.9, 1.5, 3.2], "RPBE": [-0.95, 1.3, -1.0, 1.5, 3.1], "bonds_at_the_saddle": "C–O 2.00 Å", "log10_prefactor": 12.9}, {"step": "CHCO* → CO* + CH*", "times": "17/4", "rev-vdW-DF2": [-1.31, 0.41, 9.4, 10.1, 10.6], "r²SCAN+rVV10": [-1.49, 0.37, 9.9, 10.5, 10.9], "optB88-vdW": [-1.3, 0.44, 9.2, 9.9, 10.4], "RPBE": [-1.37, 0.39, 9.6, 10.3, 10.8], "bonds_at_the_saddle": "C–C 1.66 Å", "log10_prefactor": 13.7}, {"step": "CH* → C* + H*", "times": "9/2", "rev-vdW-DF2": [0.47, 1.1, 2.6, 4.5, 5.8], "r²SCAN+rVV10": [0.37, 1.05, 3.2, 4.9, 6.2], "optB88-vdW": [0.5, 1.17, 1.9, 3.9, 5.3], "RPBE": [0.54, 1.17, 1.9, 3.9, 5.3], "bonds_at_the_saddle": "C–H 1.53 Å", "log10_prefactor": 14.2}, {"step": "C* + O* → CO*", "times": "27/4", "rev-vdW-DF2": [-1.25, 1.87, -6.5, -3.0, -0.6], "r²SCAN+rVV10": [-1.18, 2.06, -8.5, -4.7, -2.0], "optB88-vdW": [-1.36, 1.87, -6.5, -3.0, -0.6], "RPBE": [-1.66, 1.83, -6.0, -2.6, -0.3], "bonds_at_the_saddle": "C–O 1.82 Å", "log10_prefactor": 13.4}, {"step": "CO* + O* → CO2*", "times": "14", "rev-vdW-DF2": [0.8, 1.28, -0.9, 1.5, 3.2], "r²SCAN+rVV10": [0.99, 1.42, -2.3, 0.4, 2.2], "optB88-vdW": [0.75, 1.3, -1.0, 1.4, 3.0], "RPBE": [0.36, 1.35, -1.5, 1.0, 2.7], "bonds_at_the_saddle": "O–C 1.76 Å", "log10_prefactor": 12.8}, {"step": "CO2* → CO2(g)", "times": "14", "rev-vdW-DF2": [0.17, 0.17, 12.3, 12.5, 12.6], "r²SCAN+rVV10": [0.26, 0.26, 11.4, 11.7, 11.9], "optB88-vdW": [0.22, 0.22, 11.8, 12.0, 12.2], "RPBE": [-0.1, 0.0, 13.0, 13.1, 13.1], "log10_prefactor": 14.0}, {"step": "H* + O* → OH*", "times": "15/2", "rev-vdW-DF2": [0.26, 1.18, 1.0, 3.1, 4.6], "r²SCAN+rVV10": [0.29, 1.33, -0.6, 1.8, 3.5], "optB88-vdW": [0.25, 1.21, 0.7, 2.9, 4.4], "RPBE": [0.2, 1.17, 1.1, 3.2, 4.7], "bonds_at_the_saddle": "O–H 1.43 Å", "log10_prefactor": 13.5}, {"step": "2 OH* → H2O* + O*", "times": "15/4", "rev-vdW-DF2": [-0.49, 0.0, 13.0, 13.1, 13.1], "r²SCAN+rVV10": [-0.47, 0.0, 13.0, 13.1, 13.1], "optB88-vdW": [-0.48, 0.0, 13.0, 13.1, 13.1], "RPBE": [-0.58, 0.0, 13.0, 13.1, 13.1], "bonds_at_the_saddle": "O–H 1.23 Å, H–O 1.20 Å", "log10_prefactor": 13.1}, {"step": "H2O* → H2O(g)", "times": "15/4", "rev-vdW-DF2": [0.53, 0.53, 10.0, 10.8, 11.3], "r²SCAN+rVV10": [0.7, 0.7, 8.2, 9.3, 10.1], "optB88-vdW": [0.52, 0.52, 10.1, 10.9, 11.4], "RPBE": [0.08, 0.08, 13.0, 13.1, 13.1], "log10_prefactor": 15.5}]}]}, "competing_reactions": {"fastest_steps_of_each_reactant_and_ligand": {"Ir(MeCp)(cod)*": [{"step": "Ir(MeCp)(cod)* → Ir(cyclo[CCH2CH2CHCHCH2CH2CH])(MeCp)* + H*", "values": "as above"}, {"step": "Ir(MeCp)(cod)* → Ir(cyclo[C(CH2)CHCHCHCH])(cod)* + H*", "rev-vdW-DF2": [-2.85, 0.61, 6.8, 7.9, 8.7], "r²SCAN+rVV10": [-3.22, 0.57, 7.2, 8.2, 8.9], "optB88-vdW": [-2.68, 0.7, 5.8, 7.1, 8.0], "RPBE": [-1.47, 0.61, 6.7, 7.9, 8.6], "bonds_at_the_saddle": "C–H 1.43 Å", "log10_prefactor": 13.2}, {"step": "Ir(MeCp)(cod)* + O* → Ir(cod)* + cyclo[C(CH3)(O)CHCHCHCH]*", "note": "Its top isn't a converged saddle, but is held where a learned potential's was.", "rev-vdW-DF2": [-2.44, 0.48, 6.5, 7.4, 8.1], "r²SCAN+rVV10": [-2.66, 0.44, 7.0, 7.8, 8.4], "optB88-vdW": [-2.36, 0.45, 6.9, 7.8, 8.4], "RPBE": [-1.72, 1.32, -2.4, 0.1, 1.8], "log10_prefactor": 11.7}, {"step": "Ir(MeCp)(cod)* → Ir(MeCp)(cod)(g)", "rev-vdW-DF2": [1.29, 1.29, 4.1, 6.5, 8.2], "r²SCAN+rVV10": [1.65, 1.65, 0.3, 3.4, 5.6], "optB88-vdW": [1.37, 1.37, 3.3, 5.9, 7.6], "RPBE": [-0.44, 0.0, 13.0, 13.1, 13.1], "log10_prefactor": 17.9}], "O2*": [{"step": "O2* → 2 O*", "values": "as above"}, {"step": "O2* → O2(g)", "rev-vdW-DF2": [1.59, 1.59, 0.3, 3.2, 5.1], "r²SCAN+rVV10": [1.55, 1.55, 0.8, 3.6, 5.5], "optB88-vdW": [1.61, 1.61, 0.2, 3.0, 5.0], "RPBE": [0.87, 0.87, 8.0, 9.5, 10.5], "log10_prefactor": 17.2}], "CH3OH*": [{"step": "CH3OH* → CH3OH(g)", "rev-vdW-DF2": [0.71, 0.71, 9.6, 10.7, 11.4], "r²SCAN+rVV10": [0.9, 0.9, 7.5, 9.0, 10.0], "optB88-vdW": [0.73, 0.73, 9.4, 10.5, 11.3], "RPBE": [0.04, 0.04, 13.0, 13.1, 13.1], "log10_prefactor": 16.9}, {"step": "CH3OH* → CH2OH* + H*", "rev-vdW-DF2": [-0.22, 0.72, 6.8, 7.9, 8.7], "r²SCAN+rVV10": [-0.32, 0.75, 6.5, 7.7, 8.5], "optB88-vdW": [-0.16, 0.81, 5.9, 7.1, 8.1], "RPBE": [-0.01, 0.75, 6.5, 7.7, 8.5], "bonds_at_the_saddle": "C–H 1.53 Å", "log10_prefactor": 14.3}, {"step": "CH3OH* → CH3O* + H*", "rev-vdW-DF2": [0.16, 0.7, 6.9, 7.8, 8.5], "r²SCAN+rVV10": [0.09, 0.77, 6.2, 7.2, 8.0], "optB88-vdW": [0.17, 0.73, 6.6, 7.6, 8.3], "RPBE": [0.36, 0.81, 5.7, 6.9, 7.7], "bonds_at_the_saddle": "O–H 1.46 Å", "log10_prefactor": 14.0}], "(MeCp)*": [{"step": "(MeCp)* → cyclo[C(CH2)CHCHCHCH]* + H*", "rev-vdW-DF2": [-0.49, 0.51, 9.1, 9.9, 10.4], "r²SCAN+rVV10": [-0.62, 0.43, 9.9, 10.5, 11.0], "optB88-vdW": [-0.43, 0.61, 8.0, 9.0, 9.6], "RPBE": [-0.32, 0.66, 7.5, 8.5, 9.3], "bonds_at_the_saddle": "C–H 1.38 Å", "log10_prefactor": 14.3}, {"step": "(MeCp)* + O* → cyclo[C(CH2)CHCHCHCH]* + OH*", "rev-vdW-DF2": [-0.23, 1.1, 2.5, 4.3, 5.6], "r²SCAN+rVV10": [-0.33, 1.15, 2.0, 3.9, 5.2], "optB88-vdW": [-0.18, 1.11, 2.4, 4.3, 5.5], "RPBE": [-0.12, 1.13, 2.2, 4.0, 5.4], "bonds_at_the_saddle": "C–H 1.46 Å, H–O 1.13 Å", "log10_prefactor": 14.0}], "cod*": [{"step": "cod* → cyclo[CCH2CH2CHCHCH2CH2CH]* + H*", "rev-vdW-DF2": [-0.43, 0.13, 12.6, 12.6, 12.6], "r²SCAN+rVV10": [-0.46, 0.09, 13.0, 12.9, 12.9], "optB88-vdW": [-0.35, 0.25, 11.3, 11.5, 11.7], "RPBE": [-0.35, 0.22, 11.5, 11.8, 11.9], "bonds_at_the_saddle": "C–H 1.46 Å", "log10_prefactor": 13.7}, {"step": "cod* + O* → cyclo[CCH2CH2CHCHCH2CH2CH]* + OH*", "rev-vdW-DF2": [-0.17, 0.96, 4.2, 5.8, 6.9], "r²SCAN+rVV10": [-0.17, 1.04, 3.4, 5.1, 6.3], "optB88-vdW": [-0.1, 1.01, 3.7, 5.4, 6.5], "RPBE": [-0.15, 1.02, 3.6, 5.2, 6.4], "bonds_at_the_saddle": "C–H 1.33 Å, H–O 1.28 Å", "log10_prefactor": 14.2}, {"step": "cod* → cod(g)", "rev-vdW-DF2": [2.07, 2.07, -2.9, 0.9, 3.6], "r²SCAN+rVV10": [2.54, 2.54, -7.9, -3.2, 0.1], "optB88-vdW": [1.95, 1.95, -1.6, 2.0, 4.5], "RPBE": [-0.05, 0.0, 13.0, 13.1, 13.1], "log10_prefactor": 19.2}]}, "the_precursor_alone": {"about": "One dose and purge of the precursor on the clean face at 400 °C, in rev-vdW-DF2's simulation.", "gases_given_off_less_taken_up_per_nm2": {"H2(g)": 7.5, "Ir(MeCp)(cod)(g)": -1.3, "cyclo[C(CH2)CHCHCHCH](g)": 0.049}, "left_on_each_nm2": {"CCHCHC*": 2.9, "CCHCHCHC*": 1.3}, "one_of_its_routes": "Ir(MeCp)(cod)(g) → Ir(s) + CCHCHCHC* + 9/4 CCHCHC* + 23/4 H2(g)", "steps": [{"step": "Ir(MeCp)(cod)(g) → Ir(MeCp)(cod)*", "values": "as above"}, {"step": "Ir(MeCp)(cod)* → Ir(cyclo[CCH2CH2CHCHCH2CH2CH])(MeCp)* + H*", "values": "as above"}, {"step": "Ir(cyclo[CCH2CH2CHCHCH2CH2CH])(MeCp)* → Ir(MeCp)* + cyclo[CCH2CH2CHCHCH2CH2CH]*", "values": "as above"}, {"step": "cyclo[CCH2CH2CHCHCH2CH2CH]* → cyclo[CCH2CH2CHCCH2CH2CH]* + H*", "values": "as above"}, {"step": "cyclo[CCH2CH2CHCCH2CH2CH]* → cyclo[CCH2CH2CHCCHCH2CH]* + H*", "values": "as above"}, {"step": "cyclo[CCH2CH2CHCCHCH2CH]* → cyclo[CCCH2CH2CCHCH2CH]* + H*", "values": "as above"}, {"step": "cyclo[CCCH2CH2CCHCH2CH]* → cyclo[CCCH2CH2CCCH2CH]* + H*", "values": "as above"}, {"step": "cyclo[CCCH2CH2CCCH2CH]* → CCH2CH2CCCH2CHC*", "values": "as above"}, {"step": "CCH2CH2CCCH2CHC* → CCH2CH2CCCHCHC* + H*", "values": "as above"}, {"step": "CCH2CH2CCCHCHC* → CCH2CH2C* + CCHCHC*", "values": "as above"}, {"step": "Ir(MeCp)* → Ir(cyclo[C(CH2)CHCHCHCH])* + H*", "values": "as above"}, {"step": "Ir(cyclo[C(CH2)CHCHCHCH])* → Ir* + cyclo[C(CH2)CHCHCHCH]*", "values": "as above"}, {"step": "cyclo[C(CH2)CHCHCHCH]* → cyclo[C(CH)CHCHCHCH]* + H*", "values": "as above"}, {"step": "cyclo[C(CH)CHCHCHCH]* → cyclo[C(C)CHCHCHCH]* + H*", "values": "as above"}, {"step": "cyclo[C(C)CHCHCHCH]* → cyclo[C(C)CCHCHCH]* + H*", "values": "as above"}, {"step": "cyclo[C(C)CCHCHCH]* → CCHCHCHCC*", "values": "as above"}, {"step": "CCHCHCHCC* → CCHCHCHC* + C*", "values": "as above"}, {"step": "CCH2CH2C* → CCH2CHC* + H*", "values": "as above"}, {"step": "CCH2CHC* → CCHCHC* + H*", "values": "as above"}, {"step": "C* + H* → CH*", "times": "1/2", "values": "as above"}, {"step": "CH* + C* → CHC*", "times": "1/4", "values": "as above"}, {"step": "CHC* + CH* → CHCHC*", "times": "1/4", "rev-vdW-DF2": [0.0, 1.27, -0.5, 1.8, 3.4], "r²SCAN+rVV10": [0.08, 1.4, -1.9, 0.7, 2.5], "optB88-vdW": [-0.05, 1.25, -0.3, 2.0, 3.6], "RPBE": [-0.01, 1.27, -0.6, 1.8, 3.4], "bonds_at_the_saddle": "C–C 2.00 Å", "log10_prefactor": 13.0}, {"step": "CHCHC* + C* → CCHCHC*", "times": "1/4", "rev-vdW-DF2": [-0.53, 1.12, 1.2, 3.2, 4.7], "r²SCAN+rVV10": [-0.42, 1.27, -0.4, 1.9, 3.6], "optB88-vdW": [-0.54, 1.12, 1.2, 3.3, 4.7], "RPBE": [-0.57, 1.12, 1.2, 3.3, 4.7], "bonds_at_the_saddle": "C–C 2.13 Å", "log10_prefactor": 13.1}, {"step": "2 H* → H2*", "times": "23/4", "values": "as above"}, {"step": "H2* → H2(g)", "times": "23/4", "values": "as above"}, {"step": "Ir* → Ir(s)", "values": "as above"}]}, "by_thermodynamics": {"about": "Each reactant's most favourable overall reaction by itself or with the film, whatever its rate, among the calculated solids and this network's gases, by rev-vdW-DF2's free energy at 300 °C.", "Ir(MeCp)(cod)": {"reaction": "Ir(MeCp)(cod)(g) → Ir(s) + 37/4 C(s) + 19/4 CH4(g)", "electronic energy, and free energy at 200, 300 and 400 °C with each gas at 1 bar, in eV": {"rev-vdW-DF2": [-5.68, -8.34, -8.84, -9.31], "r²SCAN+rVV10": [-5.86, -8.53, -9.02, -9.5], "optB88-vdW": [-5.87, -8.53, -9.03, -9.5], "RPBE": [-5.0, -7.67, -8.16, -8.64]}, "agreement": "The functionals agree on the sign at 300 °C, where they differ by up to 0.87 eV, or 10% of its mean size."}, "O2": {"reaction": "Ir(s) + O2(g) → IrO2(s)", "electronic energy, and free energy at 200, 300 and 400 °C with each gas at 1 bar, in eV": {"rev-vdW-DF2": [-2.81, -1.81, -1.61, -1.41], "r²SCAN+rVV10": [-2.98, -1.98, -1.78, -1.58], "optB88-vdW": [-3.06, -2.06, -1.87, -1.67], "RPBE": [-1.8, -0.8, -0.61, -0.41]}, "agreement": "The functionals agree on the sign at 300 °C, where they differ by up to 1.26 eV, or 86% of its mean size."}, "CH3OH": {"reaction": "CH3OH(g) → 1/4 CO2(g) + 3/4 CH4(g) + 1/2 H2O(g)", "electronic energy, and free energy at 200, 300 and 400 °C with each gas at 1 bar, in eV": {"rev-vdW-DF2": [-0.68, -0.99, -1.04, -1.09], "r²SCAN+rVV10": [-0.7, -1.01, -1.06, -1.11], "optB88-vdW": [-0.68, -0.99, -1.04, -1.1], "RPBE": [-0.78, -1.09, -1.15, -1.2]}, "agreement": "The functionals agree on the sign at 300 °C, where they differ by up to 0.11 eV, or 10% of its mean size."}}, "decomposition_in_the_gas": {"method": "Single points in Gaussian bases in our DFT code, on PBE0-D3(BJ) structures, for the single steps that a search with the learned potential OrbMol-v2 found likeliest. Saddles have transition-state theory's rates, and bonds that break without one a ceiling, from rejoining at every collision. The rates are for 10 Pa of the vapour in 100 Pa of N2, and are forward ones alone, so less is lost where the products rejoin. Surfaces, chains and routes of several steps aren't counted, and can be far faster. Against 5 measured rates of silanes' and aluminium alkyls' eliminations at high pressure, the rates were off by a mean factor of 18.1 in ωB97M-V, 19.8 in PBE0-D3(BJ) and 86.0 in r²SCAN-D4. As free-energy barriers, in ωB97M-V, 8 differences between them of over 0.2 eV (0.68 on average) were 29% off, and 100% had the right sign. So ωB97M-V missed our pass mark (tenfold, with differences under 50% off and 85% right in sign). No transition metal's rate was checked, nor the slowing at low pressure. These rates aren't in the simulation.", "Ir(MeCp)(cod)": {"fastest_at_400_°C": "Ir(MeCp)(cod) → Ir(cyclo[CH2CH2CHCHCH2CHCHCH])(MeCp) + H", "doubts": ["A cyclic diene can pass its hydrogens to the metal and on to another ligand, or lose them as H2, in several steps, which the total lacks."], "log10 of a ceiling on the calculated channels' forward rate per second at 200, 300 and 400 °C": {"ωB97M-V": [-23.8, -17.2, -12.4], "PBE0-D3(BJ)": [-21.4, -15.3, -10.9], "r²SCAN-D4": [-20.0, -14.2, -10.0], "ωB97M(2)": [-23.6, -16.8, -12.2]}}, "O2": {"fastest_at_400_°C": "O2 → 2 O", "log10 of a ceiling on the calculated channels' forward rate per second at 200, 300 and 400 °C": {"ωB97M-V": [-48.3, -38.7, -32.0], "PBE0-D3(BJ)": [-49.1, -39.4, -32.5], "r²SCAN-D4": [-51.4, -41.2, -34.1], "ωB97M(2)": [-47.9, -38.4, -31.7], "CCSD(T)": [-45.8, -36.6, -30.2]}}, "CH3OH": {"fastest_at_400_°C": "CH3OH → CH3 + OH", "log10 of a ceiling on the calculated channels' forward rate per second at 200, 300 and 400 °C": {"ωB97M-V": [-27.2, -20.1, -15.0], "PBE0-D3(BJ)": [-26.3, -19.3, -14.4], "r²SCAN-D4": [-24.5, -17.9, -13.2], "ωB97M(2)": [-27.5, -20.3, -15.2], "CCSD(T)": [-26.8, -19.7, -14.8]}}}}, "simulated_growth": {"about": "Simulated every 25 °C. Growth is the metal's atoms a nm² in the last cycle, and counts from 0.15. It's unlimited, as in chemical vapour deposition, if it's over 30 or if a dose of the precursor by itself still deposits over a quarter as much after 200 to 1,900 s of it, on the shared steps, which lack any traps or routes that this cycle's add. That deposit may then still be changing, by tenfold or more. What one reactant deposits otherwise is named at about that share, and etching is a net loss of the metal. Such rates assume an endless supply of gas. Self-limited growth needn't be saturated, since the cycle may clear the residues that stop a reactant by itself. A window is where growth is self-limited, the metal's share of the deposit is within 9 at.% of the film's, the precursor doesn't go on depositing with its residues, and no foreign solid is named. One is named only if it's favoured at the end of every dose (in unlimited growth, of the precursor's), among the elements and the incomplete set of compounds, nearly all binary, that were calculated. The face also has to hold over one atom a nm² of each of its foreign elements, even if only in whole ligands, so a solid may be favoured within a window too. Of several, the one that gains most for each of its atoms is named, though another may be more stable. Wherever growth passed those tests as self-limited, up to five cycles were also run with the precursor's dose 100 times as long, and likewise with that of any co-reactant with Al or Zn. The precursor's part of a deposit is its metal, and that co-reactant's is all the rest. Unless that part was then under 4.5 atoms a nm², or under 7.5 times the usual growth, whole runs followed with the dose 10 and 100 times as long, and one that swings gives its mean. A rise from one length to the next is steep if each usual dose's length adds over 0.15 atoms a nm², and over a quarter of the usual growth. Growth doesn't count as self-limited where that part passes 45 atoms a nm² (80 for the precursor on a metal, with a co-reactant of Si or B, or with one of Al or Zn where the precursor alone deposits under 0.15) with or after a steep rise, even if it then levels off. Where the hundredfold dose gave under 45, but over 13.5 and over 22.5 times the usual growth, a dose 1,000 times as long was run too, which counts only if its own rise is steep. All those runs start from the clean face, which a longer dose can poison sooner, so a rise can be missed. The amounts are given up to 400 °C, and not for the further runs. All four functionals put every checked deposition from a halide, a carbonyl or RuO4 too far uphill, by about half of its enthalpy's mean size, so a lack of growth, or etching, may be false even where they agree.", "doubt": "The precursor's carbon has no sink in the model's main runs, so any that stays shuts the face, and limits the growth by assumption. A lack of deposition by the precursor alone, or a window's upper end, is therefore no sign that it's stable. In the other limit, if its carbon can also become graphite with no barrier, which may be too easy, the precursor alone first goes on depositing at 400 °C in rev-vdW-DF2. Only bare C atoms and chains become graphite, so any other fragments can jam the face, and delay that by over 100 K. IrO2 or IrO3 leaves as fast as its vapour pressure in the model allows at 325 to 650 °C in rev-vdW-DF2; 500 to 650 °C in r²SCAN+rVV10; 325 to 650 °C in optB88-vdW. That rate is an upper bound, and the pressure can be several powers of ten off, so any etching, onset or end of growth there is unsure. Up to 400 °C the film is etched as IrO3 in only some functionals (350 to 400 °C in rev-vdW-DF2; 375 to 400 °C in optB88-vdW; 50 to 400 °C in RPBE), so that may be their error. At 50 °C that gas's vapour pressure is about 1e-21 Pa in rev-vdW-DF2, 1e-30 Pa in r²SCAN+rVV10, 1e-22 Pa in optB88-vdW and 1e2 Pa in RPBE. Whether rev-vdW-DF2 has a window rests on which adsorbates are assumed to crowd each other.", "rev-vdW-DF2": {"outcomes": {"50 to 225 °C": "no growth of Ir, with solid C favoured", "250 to 275 °C": "no growth of Ir", "300 to 325 °C": "self-limited growth", "350 to 650 °C": "etching"}, "°C": [100, 150, 200, 250, 300, 350, 400], "Ir in a cycle": [0, 0, 0, 0.017, 0.44, -0.55, -6.9], "Ir from the precursor alone, with no sink for its carbon": [0, 0, 0, 0.013, 0, 0, 0], "Ir from the precursor alone, if its residues can form solids, and its carbon graphite, with no barrier": [0, 0, 0, 0.013, 0, 0, 0.7], "C left in broken ligands by its first dose": [12, 12, 12, 12, 15, 18, 18], "at_275_°C_where_the_cycles_give_no_growth": {"left_on_each_nm2": {"CCHCHC*": 3.3, "Ir(cyclo[CCH2CH2CHCHCH2CH2CH])(MeCp)*": 0.17, "C*": 0.17, "CH*": 0.11}, "most_limiting_step": "CCHCHC* → CHCHC* + C*, in the dose and purge of O2. Its barrier on the bare face is 1.65 eV. Made ten times faster both ways, it raises the growth a few cycles later from 0.089 to 0.34, the most of 66 tried that pile up no residue. Over the last 20 of 200 more cycles the mean growth is 0.34 with that haste, and 0.089 without."}}, "r²SCAN+rVV10": {"outcomes": {"50 to 250 °C": "no growth of Ir, with solid C favoured", "275 °C": "no growth of Ir", "300 to 350 °C": "self-limited growth", "375 to 500 °C": "no growth of Ir", "525 to 650 °C": "etching"}, "°C": [100, 150, 200, 250, 300, 350, 400], "Ir in a cycle": [0, 0, 0, 0.0078, 0.16, 0.72, 0], "Ir from the precursor alone, with no sink for its carbon": [0, 0, 0, 0, 0, 0, 0], "Ir from the precursor alone, if its residues can form solids, and its carbon graphite, with no barrier": [0, 0, 0, 0.005, 0, 0, 0.67], "C left in broken ligands by its first dose": [12, 12, 12, 12, 13, 18, 18], "at_275_°C_where_the_cycles_give_no_growth": {"left_on_each_nm2": {"CCHCHC*": 3.5, "Ir(cyclo[CCH2CH2CHCHCH2CH2CH])(MeCp)*": 0.24, "CO*": 0.12, "CH*": 0.052}, "most_limiting_step": "CCHCHC* → CHCHC* + C*, in the dose and purge of O2. Its barrier on the bare face is 1.69 eV. Made ten times faster both ways, it raises the growth a few cycles later from 0.032 to 0.11, the most of 62 tried that pile up no residue. Over the last 20 of 200 more cycles the mean growth is 0.12 with that haste, and 0.032 without."}}, "optB88-vdW": {"outcomes": {"50 to 225 °C": "no growth of Ir, with solid C favoured", "250 to 350 °C": "no growth of Ir", "375 to 650 °C": "etching"}, "°C": [100, 150, 200, 250, 300, 350, 400], "Ir in a cycle": [0, 0, 0, 0, -0.0053, -0.15, -2.1], "Ir from the precursor alone, with no sink for its carbon": [0, 0, 0, 0.015, 0, 0, 0], "Ir from the precursor alone, if its residues can form solids, and its carbon graphite, with no barrier": [0, 0, 0, 0.017, 0, 0, 0], "C left in broken ligands by its first dose": [12, 12, 12, 13, 19, 20, 20], "at_350_°C_where_the_cycles_give_no_growth": {"left_on_each_nm2": {"CHCCHC*": 2.4, "CCHCHC*": 1.1, "O*": 0.98, "CCHC*": 0.78}}}, "RPBE": {"outcomes": {"50 to 650 °C": "etching"}, "°C": [100, 150, 200, 250, 300, 350, 400], "Ir in a cycle": [-40, -280, -1300, -4600, -12000, -26000, -49000], "Ir from the precursor alone, with no sink for its carbon": [0, 0, 0, 0, 0, 0, 0], "Ir from the precursor alone, if its residues can form solids, and its carbon graphite, with no barrier": [0, 0, 0, 0, 0, 0, 0], "C left in broken ligands by its first dose": [0, 0, 0, 0, 0, 0, 0]}, "rev-vdW-DF2, if every adsorbate crowds every other": {"50 to 150 °C": "no growth of Ir, with solid C favoured", "175 °C": "no growth of Ir", "200 °C": "no growth of Ir, with solid IrO2 favoured", "225 to 300 °C": "no growth of Ir, with solid C favoured", "325 to 525 °C": "etching, with solid C favoured", "550 to 650 °C": "etching"}}, "one_simulated_cycle": {"about": "Cycle 6 of rev-vdW-DF2's simulation at 325 °C, on each nm². Only the largest amounts are given.", "doses": [{"dose": "Ir(MeCp)(cod)", "gases_given_off_less_taken_up": {"H2(g)": 0.96, "Ir(MeCp)(cod)(g)": -0.28}, "left_after_its_purge": {"CHCCHC*": 1.9, "CCHCHC*": 1.5, "CCHC*": 0.52, "CCHCHCHC*": 0.25}}, {"dose": "O2", "gases_given_off_less_taken_up": {"O2(g)": -24, "CO2(g)": 17, "H2O(g)": 4.5, "IrO3(g)": 0.12}, "left_after_its_purge": {"O*": 8.6}}, {"dose": "CH3OH", "gases_given_off_less_taken_up": {"H2(g)": 820, "CH3OH(g)": -430, "CO(g)": 370, "HCHO(g)": 36, "CO2(g)": 14, "H2O(g)": 8.2}, "left_after_its_purge": {"CCHC*": 1.2, "CCHCHC*": 1.1, "CHCCHC*": 1.1, "C*": 0.91, "CH*": 0.12}}]}, "simulated_window_up_to_400_°C": {"rev-vdW-DF2": "300 to 325 °C", "r²SCAN+rVV10": "300 to 350 °C", "optB88-vdW": "none", "RPBE": "none", "agreement": "The functionals disagree on whether there is one.", "rev-vdW-DF2, if every adsorbate crowds every other": "none", "rev-vdW-DF2, if the steps whose tops weren't found have no barrier": "300 to 325 °C", "what the precursor's own deposition leaves of each window if its carbon can also become graphite with no barrier": {"rev-vdW-DF2": "300 to 325 °C", "r²SCAN+rVV10": "300 to 350 °C"}, "caveat": "Within rev-vdW-DF2's window, a long dose of the precursor by itself favours solid C. It might go on decomposing on that solid, which the model can't show, so a real window may end far lower.", "solids_within_a_cycle": "At 325 °C rev-vdW-DF2 favours solid C after Ir(MeCp)(cod), by 0.78 eV an atom; and IrO2 after O2, by 0.40 eV an atom; and C after CH3OH, by 0.61 eV an atom. The model keeps such atoms on top, for another dose to remove, so a real film may be less pure, or that solid."}}